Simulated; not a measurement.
{"formula": "La4Ru2Cu", "space_group": "Cm", "property": "Bader charges", "method": {"name": "r²SCAN, with Bader's analysis of the density", "program": "our DFT code", "known_error": "In our tests on over 100 crystals, our DFT code's and VASP's mean charges of an element differed by 0.01 e in the median, and by about 0.3 e at most, in perchlorates, where our DFT code's match a calculation with all the electrons."}, "notes": ["Sites are numbered by element in the order of the structure's list, and are given only where an element's atoms differ by 0.05 e or more.", "A Bader charge is not an oxidation state: in a salt it's usually smaller, and in an alloy it also counts how the atoms share the space.", "Our own script averages the atoms' charges, and gives any maximum of the density on a bond between two like atoms of a non-metal or metalloid to those atoms.", "Electrons between the atoms, as in an electride, count as an atom's unless the density has a maximum there."], "values": {"mean_charges_e": {"La": 1.05, "Ru": -1.58, "Cu": -1.04}, "charges_of_unlike_sites_e": {"La1": 1.03, "La2": 1.01, "La3": 1.02, "La4": 1.06, "La5": 1.15, "La6": 1.0, "Ru1": -1.4, "Ru2": -1.77, "Ru3": -1.58, "Cu1": -1.21, "Cu2": -0.88}, "mean_basin_volumes_Å3": {"La": 27.1, "Ru": 28.1, "Cu": 26.5}}, "structure": {"cell": {"a": 12.345, "b": 8.504, "c": 7.814, "beta": 111.25}, "sites": [["La", "2a", 0, 0, 0], ["La", "2a", 0.0026, 0, 0.4771], ["La", "2a", 0.4885, 0, 0.4655], ["La", "2a", 0.504, 0, 0.0058], ["La", "4b", 0.2273, 0.2355, 0.3637], ["La", "4b", 0.242, 0.2257, 0.8656], ["Ru", "2a", 0.2589, 0, 0.121], ["Ru", "2a", 0.286, 0, 0.6414], ["Ru", "4b", 0.4524, 0.2488, 0.2193], ["Cu", "2a", 0.7842, 0, 0.6415], ["Cu", "2a", 0.7917, 0, 0.1344]], "relaxed_in": "r²SCAN", "starting_structure": "a calculated one from the Alexandria database"}, "ground_state": {"method": "r²SCAN", "program": "our DFT code", "energy_above_hull_meV_per_atom": 75, "magnetic_order": "none"}, "run_times": {"this_property": ["Our DFT code, r²SCAN single point with Bader charges (14 atoms, 240 k-points): 30 s on 16 vCPUs (AMD EPYC)."]}}